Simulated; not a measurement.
{"formula": "MgSiO3", "space_group": "P2_1/c", "property": "a calculation that gave no result", "of": {"calculation": "a search for hops in a learned potential", "settings": {"ion": "Mg", "by": "interstitial"}}, "method": {"name": "a search for hops in a learned potential, for the crystal as relaxed in r²SCAN", "program": "UPET 0.3.1, and the DFT code"}, "notes": ["The remaining notes are on the crystal's structure and ground state.", "The gap in r²SCAN is typically 20 to 30% too narrow, by our tests."], "structure": {"cell": {"a": 9.375, "b": 8.81, "c": 5.166, "beta": 103.28}, "sites": [["Mg", "4e", 0.2441, 0.0127, 0.4573], ["Mg", "4e", 0.2489, 0.6536, 0.4652], ["Si", "4e", 0.0536, 0.1629, 0.825], ["Si", "4e", 0.4567, 0.159, 0.2527], ["O", "4e", 0.1057, 0.193, 0.1543], ["O", "4e", 0.1239, 0.6604, 0.7474], ["O", "4e", 0.1344, 0.0176, 0.7447], ["O", "4e", 0.3665, 0.6604, 0.1797], ["O", "4e", 0.3769, 0.5009, 0.6979], ["O", "4e", 0.3938, 0.2185, 0.5115]], "relaxed_in": "r²SCAN", "starting_structure": "a measured one from the Crystallography Open Database"}, "ground_state": {"method": "r²SCAN", "program": "dft", "energy_above_hull_meV_per_atom": 0, "magnetic_order": "none"}, "notes_on_the_results": {"notes": ["No barrier is given for interstitial Mg, since the search in the learned potential failed to reach the saddle of a hop that may decide the barrier, and a second search, in PET-OMat, gave no sound path either. So DFT had no sound path to calculate. The search ran in the learned potential PET-MAD, in a supercell of 80 atoms that repeats every 9.6 Å, with the crystal's lattice held. The interstitial and its saddles were then relaxed again in a cell of 320 atoms (15.1 Å), whose energies are given. The potential has no notion of charge. The interstitial is at (0.39, 0.44, 0.31), with 6 O at 2.03 to 2.19 Å and 3 Si at 2.58 to 2.73 Å. Energies are counted from the interstitial's lowest form. The lowest hops are one of 2.73 Å, with its saddle at 1.80 eV; one of 4.24 Å in the bc plane, at 2.05 eV; one of 4.28 Å, at 2.48 eV; one in which 2 atoms move, but not in step, by 4.02 and 2.03 Å, at 2.65 eV; one in which 2 atoms move, but not in step, by 4.15 and 4.02 Å, at 2.90 eV. Of 18 candidate hops, 13 were followed to a saddle, and 5 of those proved to be several hops in a row. As the potential relaxes them, without DFT, the hops that it followed to a saddle cross the crystal in the bc plane at 2.05 eV, which is at best an upper limit. That figure doesn't count as a value. Halfway along, and roughly relaxed by the potential in the smaller cell, one hop whose saddle wasn't reached lies at 1.66 eV. The search broke down there, so that is no result. Its band had its highest image at 5.21 eV when given up, which is no result either. The search was then repeated with PET-OMat as the potential. As the potential relaxes them, without DFT, the hops that it followed to a saddle cross the crystal in the bc plane at 2.31 eV, which is at best an upper limit. That figure doesn't count as a value. Halfway along, and roughly relaxed by the potential in the smaller cell, one hop whose saddle wasn't reached lies at 2.53 eV. The search broke down there, so that is no result. Its band had its highest image at 11.52 eV when given up, which is no result either. Every barrier, place, length and energy here, but the perfect crystal's, comes from structures that the learned potential relaxed and DFT didn't. Fixed settings of the search for hops, unless a run says otherwise: BFGS relaxes the defect's forms to 0.015 eV/Å or for 150 steps, whichever comes first. Each hop is first relaxed halfway along, in up to 5 of the roomiest ways past the atoms in between. Only hops that may bear on a barrier, and a few more, get a band, by one of those ways. Another way gets one only if its middle lies below that band's top, so a lower way can be missed. A band starts with 5 to 9 images between its ends, and has springs of 1 eV/Å² and the improved tangent. FIRE moves it to 0.3 eV/Å or for 25 steps, and then, with its top image climbing and looser limits for the others, to 0.04 eV/Å or for 80 steps. A band that passes a resting place is split there. A top image that hasn't settled is then moved on its own, by BFGS. A hop is given up if its ends relax to other places, if over 0.12 eV/Å is left on its top image, or if an atom jumps over 2.2 Å between images. In a larger cell BFGS relaxes each form and saddle to 0.01 eV/Å or for 110 steps, with a saddle kept from moving along its band. Any band still running 120 minutes into the search is stopped, and so is any relaxation at 180 minutes. Within one search, any second potential only recalculates the energies, with no atom moved, and its figures aren't given here."]}, "run_times": {"this_calculation": ["The learned potential PET-MAD, relaxations and nudged elastic bands for an interstitial's hops, then single points of the smaller cell in PET-OMat (81 atoms, at least 13 paths, minima and saddles relaxed again with 321 atoms): 68 min on 16 vCPUs (Intel Xeon).", "The learned potential PET-OMat, relaxations and nudged elastic bands for an interstitial's hops, then single points of the smaller cell in PET-MAD (81 atoms, at least 13 paths, minima and saddles relaxed again with 321 atoms): 44 min on 16 vCPUs (AMD EPYC).", "Together these used 30 vCPU-hours."]}}